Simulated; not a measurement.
{"step": "SiF2N(CH3)2* → N(CH3)2* + SiF2*", "face": "tetragonal MoSi₂(110)", "about": "Part of a network of reactions for the thermal atomic layer deposition of MoSi2 on itself. The slab was cut from the crystal at rev-vdW-DF2's lattice (a = 3.215, c = 7.867 Å), and is 6.8 Å thick, with its lowest 50% of atoms held and Mo and Si outermost. In rev-vdW-DF2 its surface energy is 8% above that of the lowest face that was tried, (112), at chemical potentials midway between those of the film's equilibria with its two neighbouring solids. In rev-vdW-DF2's tests of this slab with Cl, CO and an adatom, a finer k-mesh than the energies' moved an energy of adsorption by up to 0.005 eV (0.2%), a wider cell (where the site was the same) by 0.007 eV (0.3%), and more held layers by 0.04 eV (2.1%), where the percentages are of those energies' mean size. The film is taken to be this form of the crystal, though it may grow in another, or be amorphous.", "method": "Plane-wave PAW DFT in our DFT code. rev-vdW-DF2 made the structures and vibrations, from starts that learned potentials proposed, and r²SCAN+rVV10, optB88-vdW and RPBE are single points on those structures. optB88-vdW is close kin to rev-vdW-DF2, so their agreement shows little, and RPBE has no dispersion, so it binds large fragments too weakly. A star marks what is adsorbed. Each fragment is alone in its cell on a clean face, where a film that grows is crowded and rough. Energies are electronic, with no zero-point energy unless they say so. The slab is Mo28Si56, with its lowest 42 atoms held, in a cell of 1.25 nm² by 25 Å, with a dipole correction. Its k-mesh is 2×2 shifted for structures and 3×3 for energies, which are extrapolated from a Gaussian smearing of 0.2 eV. Each energy had a search for lower electronic states. rev-vdW-DF2's also tested for a magnet, and the other methods have spin only where it found one. Wavenumbers are with the slab held still, so by the reduced mass the stretch of a bond to one of its atoms is too low, by up to about half where that atom is much the lighter. Reactants and products are each at their lowest found, and apart, from runs that aren't among those timed here. Atoms count as bonded within 1.22 times the sum of their covalent radii plus 0.1 Å, and hollows of different stacking aren't told apart.", "search": "The learned potential PET-MAD began 18 scans and 40 guesses with the bonds half made, and refined the lowest, which it also tried at 24 other places. Another learned potential climbed from 32 copies of the lowest tops. DFT tried 2 of the lowest paths, and a lower one may exist. Moves between sites and conformers are taken to be faster than the step. One calculator jumped between all these structures, which is the likely cause of any warning on its trajectory's energy.", "known_errors": ["Against 15 barriers of small molecules on Ru, Rh, Ir and NiAl, derived from measurements (three are those of functionals that match molecular beams, one of them RPBE), the mean absolute error was 0.41 eV (46% of the mean size) in rev-vdW-DF2, 0.50 (55%) in r²SCAN+rVV10, 0.35 (39%) in optB88-vdW and 0.16 (18%) in RPBE. On average rev-vdW-DF2 put the 7 from the gas 0.56 eV (77%) too low, the 5 splittings on the surface 0.29 eV (31%) too low and the 3 recombinations 0.28 eV (22%) too high. In rev-vdW-DF2, 29 differences between them of over 0.2 eV (0.87 on average) were 58% off, and 86% had the right sign. So rev-vdW-DF2 missed our pass mark (0.2 eV and 25%, with differences under 50% off and 85% right in sign). RPBE met it. Trends between faces are barely tested. No measured case had a halogen, a precursor or a large ligand, or was on Mo or a silicide.", "A random 162 steps were searched again on PET-MAD alone, about three times as hard and from another seed. In rev-vdW-DF2 its top was over 0.1 eV lower (about 14% of a typical barrier) in 24, and that much higher in 11. Only 10 of the lower ones were converged saddles that lead to the products, and those were at most 0.5 eV lower.", "As a test of the program alone, VASP made r²SCAN+rVV10 single points on the same structures for 1099 steps of smaller fragments without spin. Its barriers differed from our DFT code's by a mean 0.004 eV (0.6% of their mean size), and by at most 0.03."], "outcome": "The top is a saddle that was converged on DFT's forces, with a negative curvature along its mode. DFT relaxations from its two sides gave the structures before and after it. Those could stop at 0.05 eV/Å, so either may be a shelf and no true minimum.", "top_above_the_reactants_eV": {"rev-vdW-DF2": 0.94, "r²SCAN+rVV10": 1.11, "optB88-vdW": 0.95, "RPBE": 0.98, "range": "0.17 eV, 17% of their mean size (0.17 eV without RPBE)"}, "reaction_energy_eV": {"rev-vdW-DF2": 0.64, "r²SCAN+rVV10": 0.84, "optB88-vdW": 0.67, "RPBE": 0.47, "range": "0.37 eV, 56% of their mean size (0.20 eV without RPBE)", "signs": "agree"}, "rates": {"about": "By transition-state theory, at kT/h over the highest in free energy of the top and the two sides, with no tunnelling, diffusion or count of equivalent paths. Where two fragments meet, a constant is per site, and is to be multiplied by both coverages. The adsorbate's atoms vibrate harmonically on a rigid slab, with imaginary modes and those under 50 cm⁻¹ raised to that, which understates the entropy of what is loosely bound.", "°C": [200, 300, 400], "forward": {"rev-vdW-DF2_zero_point_change_to_the_top_eV": -0.05, "rev-vdW-DF2_prefactor_over_the_top_at_300_°C_per_s": "1.2e+13", "log10_rate_constant_per_s": {"rev-vdW-DF2": [3.5, 5.2, 6.4], "r²SCAN+rVV10": [1.7, 3.7, 5.2], "optB88-vdW": [3.4, 5.1, 6.4], "RPBE": [3.1, 4.9, 6.2], "range": [1.8, 1.5, 1.2], "range_without_RPBE": [1.8, 1.5, 1.2]}}, "backward": {"rev-vdW-DF2_zero_point_change_to_the_top_eV": 0.02, "rev-vdW-DF2_prefactor_over_the_top_at_300_°C_per_s": "9.4e+10", "log10_rate_constant_per_s": {"rev-vdW-DF2": [7.5, 8.1, 8.5], "r²SCAN+rVV10": [7.9, 8.4, 8.8], "optB88-vdW": [7.8, 8.3, 8.7], "RPBE": [5.4, 6.4, 7.0], "range": [2.5, 2.0, 1.8], "range_without_RPBE": [0.4, 0.3, 0.3]}}}, "in_rev-vdW-DF2": {"apart": {"SiF2N(CH3)2*": "N to 1 Si; Si to 1 Mo and 1 Si", "N(CH3)2*": "N to 1 Mo", "SiF2*": "Si to 1 Mo"}, "along_the_path": {"before": {"eV_against_the_top_on_the_structures_mesh": -0.54, "parting_N5–Si10_Å": 1.92, "bonded": "N to 1 Mo; Si to 1 Mo and 2 Si"}, "top": {"eV_against_the_top_on_the_structures_mesh": 0.0, "parting_N5–Si10_Å": 2.71, "bonded": "N to 1 Mo; Si to 1 Mo and 2 Si"}, "after": {"eV_against_the_top_on_the_structures_mesh": -0.37, "parting_N5–Si10_Å": 3.81, "bonded": "N to 1 Mo; Si to 1 Mo"}}, "at_the_top": {"bonds_to_the_slab_Å": {"N5–Mo(s)": [2.17], "Si10–Mo(s)": [2.44], "Si10–Si(s)": [2.89, 2.89]}, "own_bonds_Å": {"C1–N5": 1.47, "N5–C6": 1.47, "Si10–F11": 1.62, "Si10–F12": 1.62}, "bader_charge_e": -0.52, "bader_charges_e": {"C1": 0.32, "N5": -1.07, "C6": 0.32, "Si10": 1.65, "F11": -0.86, "F12": -0.86}, "work_function_eV": {"clean": 4.45, "with_it": 4.63}, "d_band_centre_of_the_bonded_atoms_when_clean_eV": -0.11, "largest_move_of_a_slab_atom_Å": 0.19, "wavenumbers_cm-1": "275i 44 69 75 137 160 171 204 205 230 252 293 304 311 371 514 793 826 893 1011 1060 1088 1104 1180 1380 1400 1412 1426 1431 1442 2862 2865 2932 2936 2968 2971", "structure_Å": "C1 0.00 0.00 2.92; H2 -0.97 -0.23 2.45; H3 0.00 -0.44 3.93; H4 0.07 1.10 3.02; N5 1.11 -0.53 2.12; C6 2.34 -0.44 2.93; H7 3.16 -1.01 2.47; H8 2.67 0.61 3.04; H9 2.17 -0.86 3.94; Si10 0.60 -3.19 2.15; F11 1.86 -3.30 3.16; F12 -0.60 -2.83 3.16; Mo(s) 1.23 0.04 0.03; Si(s) 2.19 -2.40 -0.13; Si(s) -0.56 -1.87 -0.14; Mo(s) 0.41 -4.24 -0.05"}}, "run_times": ["a search for a fragment's poses with the learned potential PET-MAD (96 atoms): 810 s on 16 vCPUs (Intel Xeon).", "a search for a step's saddles with the learned potential PET-MAD (96 atoms): 847 s on 16 vCPUs (AMD EPYC).", "rev-vdW-DF2 search for a saddle and its ends in our DFT code, with the learned potential PET-MAD choosing the steps, 2 runs (96 atoms): 190 to 946 s each on 16 vCPUs (AMD EPYC, Intel Xeon).", "rev-vdW-DF2 relaxation of a slab in our DFT code (84 atoms): 23 s on 16 vCPUs (AMD EPYC).", "rev-vdW-DF2 single point on a slab in our DFT code, with a search for lower electronic states, 3 runs (84 to 96 atoms): 23 to 313 s each on 16 vCPUs (AMD EPYC).", "r²SCAN+rVV10 single point on a slab in our DFT code, with a search for lower electronic states, 2 runs (84 to 96 atoms): 89 to 218 s each on 16 vCPUs (AMD EPYC, Intel Xeon).", "optB88-vdW single point on a slab in our DFT code, with a search for lower electronic states, 2 runs (84 to 96 atoms): 34 to 51 s each on 16 vCPUs (AMD EPYC).", "RPBE single point on a slab in our DFT code, with a search for lower electronic states, 2 runs (84 to 96 atoms): 37 to 113 s each on 16 vCPUs (AMD EPYC, Intel Xeon).", "searches for saddles and their ends with a learned potential, and not DFT (96 atoms): 20 s on one shared H100.", "rev-vdW-DF2 force constants of an adsorbate by finite differences in our DFT code, 2 runs (96 atoms): 663 to 1,578 s each on 16 vCPUs (AMD EPYC, Intel Xeon)."]}